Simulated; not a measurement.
{"formula": "Rb3Na2PbF9", "space_group": "P-3m1", "property": "refractive index and optical absorption", "method": {"name": "r²SCAN by independent particles, moved to HSE06's gap, without excitons, local fields, phonons or spin–orbit coupling", "program": "dft", "known_error": "In our tests on 54 crystals with direct gaps over 1.2 eV, it missed the refractive index measured below the gap by 3% on average, while Abbe numbers were about a quarter too high, and absorption near the edge was often only half the measured."}, "notes": ["If p, d or f levels of Pb form a band edge, spin–orbit coupling mixes them, which can brighten a weak or forbidden transition, though not one that parity forbids, and can shrink the spread between polarisations.", "The onsets share the error of HSE06's gap. In our tests on 150 semiconductors to which it gave 1 to 4 eV, HSE06 missed the measured gap by 0.3 eV on average, and was up to about 1 eV too narrow in ionic ones.", "The remaining notes are on the crystal's structure and ground state.", "The gap of a halide in r²SCAN is typically 25 to 35% too narrow, by our tests."], "structure": {"cell": {"a": 6.179, "c": 7.801}, "sites": [["Rb", "1a", 0, 0, 0], ["Rb", "2d", "1/3", "2/3", 0.2649], ["Na", "2d", "1/3", "2/3", 0.8402], ["Pb", "1b", 0, 0, 0.5], ["F", "3e", 0.5, 0, 0], ["F", "6i", 0.1575, 0.8425, 0.6549]], "relaxed_in": "r²SCAN", "starting_structure": "a calculated one from the Alexandria database"}, "values": {"refractive_index_at_long_wavelengths": 1.46, "electronic_permittivity": 2.14, "refractive_index_at_589_nm": 1.48, "refractive_index_at_589_nm_by_polarisation": {"across c": 1.47, "along c": 1.49}, "birefringence_at_long_wavelengths": 0.017, "birefringence_at_589_nm": 0.02, "abbe_number": 43, "onset_of_direct_absorption_at_1_per_μm_eV": 3.97, "onset_above_band_gap_eV": 0.54, "onset_of_direct_absorption_at_10_per_μm_eV": 6.58, "direct_absorption_at_589_nm_per_μm": 0, "efficiency_of_an_ideal_solar_cell_0.5_μm_thick_by_direct_absorption_percent": 0.8}, "ground_state": {"method": "r²SCAN", "program": "dft", "energy_above_hull_meV_per_atom": 25, "magnetic_order": "none"}, "notes_on_the_results": {"notes": ["Every transition is moved up by 1.37 eV, which makes the least direct gap 3.43 eV, as in HSE06. That is also its band gap.", "The transition across r²SCAN's least direct gap, at Γ, is weak: its Kane energy 2|p|²/m is 0.08 eV, as a mean over polarisations (0.12 across c and 0.00 along c). That is summed over the 2 transitions within about 0.03 eV of the lowest. The first transition at that point whose mean Kane energy is 1 eV or more lies 3.00 eV higher.", "Direct absorption that is under 1 per μm, but can still matter in a thick piece, begins at the least direct gap of 3.43 eV.", "Some polarisation reaches 1 per μm at 3.48 eV, and each has done so by 3.88 eV. But they don't all reach it at once until 4.15 eV. By axis, it is first reached at 3.48 eV across c and 3.88 eV along c.", "Up to 10 eV, the mean ε₂, smoothed by 0.1 eV, has peaks of 0.35 at 4.3 eV, 1.4 at 6.9 eV and 3.8 at 8.6 eV."]}, "run_times": {"this_property": ["HSE06 single point with band energies (15 atoms, 36 k-points, bands at 3 k-points): 23 s on 16 vCPUs (Intel Xeon).", "r²SCAN single point with independent-particle optics (15 atoms, 100 k-points, 114 bands, k·p interpolation between the k-points): 21 s on 4 vCPUs (AMD EPYC).", "r²SCAN single point with independent-particle optics (15 atoms, 100 k-points, 1 k-point for the optics, 24 empty bands): 9 s on 4 vCPUs (AMD EPYC).", "Together these used 8.1 vCPU-minutes."]}}